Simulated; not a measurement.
{"formula": "LaIr4Ge6", "space_group": "I-42m", "property": "optical response and colour of a metal", "method": {"name": "r²SCAN", "program": "dft", "known_error": "In our tests on 21 metals, its reflectance near 633 nm missed the measured one by 4 percentage points in the median, but by 19 to 28 in copper, TiN and AuAl₂, and in an earlier test by 38 in VN."}, "notes": ["The spectrum is that of independent particles, without local fields or spin–orbit coupling. The free electrons' damping isn't calculated, but taken as 0.1 eV. The transitions between bands are smeared by 0.1 eV, and their lifetimes, which would smooth peaks and dips, are left out.", "A reflectance is a flat surface's at normal incidence, and the colour is that of its mirror reflection in daylight. They and ε are means over polarisations. The film is free-standing and has that mean ε, and the sunlight is AM1.5G. The sphere is far smaller than the wavelength, and a value for a range is a mean over photon energy.", "r²SCAN misplaces the f levels of La, so the transitions from or to them are unreliable.", "The lowest plasmon is taken as the first energy at which ε₁ rises through zero with an ε₂ under 2, or under 5 if that zero is sharp. The strongest peak of energy loss can lie far higher. Over 8 eV ε₁ often grazes zero, so the plasmon can be many eV wide, and another zero could have counted. Its energy hasn't been tested against measurement."], "structure": {"cell": {"a": 6.689, "c": 8.94}, "sites": [["La", "2a", 0, 0, 0], ["Ir", "8i", 0.1817, 0.1817, 0.4115], ["Ge", "4c", 0, 0.5, 0], ["Ge", "8i", 0.1701, 0.1701, 0.693]], "relaxed_in": "r²SCAN", "starting_structure": "a calculated one from the Alexandria database"}, "values": {"unscreened_plasma_energy_of_free_electrons_eV": 2.85, "least_unscreened_plasma_energy_over_polarisations_eV": 0.59, "polarisation_of_plasmon_and_onset": "across c", "lowest_plasmon_eV": 17.44, "interband_onset_eV": null, "reflectance_percent": {"450 nm": 46, "550 nm": 47, "633 nm": 42, "650 nm": 42}, "permittivity_at_633_nm": {"ε1": 16, "ε2": 11}, "interband_ε2": {"0.5 eV": 21, "0.75 eV": 12, "1 eV": 9.1, "1.25 eV": 9.8, "1.5 eV": 9.1, "2 eV": 11, "3 eV": 20, "5 eV": 12}, "colour_CIELAB": {"L*": 73, "a*": -3, "b*": -1, "C*": 3}, "sunlight_absorbed_by_an_opaque_piece_percent": 55, "daylight_through_a_10_nm_film_percent": 25, "width_of_hyperbolic_range_eV": 0.02, "absorption_of_a_small_sphere_in_water_um2_per_um3": {"400 to 700 nm": 7.6, "700 to 1350 nm": 4.3}, "mean_interband_ε2_from_800_to_2500_nm": 11}, "ground_state": {"method": "r²SCAN", "program": "dft", "energy_above_hull_meV_per_atom": 32, "magnetic_order": "none"}, "notes_on_the_results": {"notes": ["The free electrons' plasma energy is 2.85 eV (3.5 across c and 0.6 along c). The plasmon is given for light polarised across c, where the crystal conducts best. That polarisation's ε₁ first rises through zero at 0.93 eV, but with an ε₂ of 11 that is too damped to count as a plasmon. The lowest zero that is sharp, or has little loss, is the plasmon at 17.44 eV.", "Up to 8 eV, the mean ε₂ of the transitions between bands has local peaks of 20 at 3.1 eV and 19 at 3.8 eV. For light polarised across c, the ε₂ of the transitions between bands is already over 1 at 0.3 eV, the lowest energy that is looked at, so no onset is given. A clear window, in which it stays under 1 just above the plasmon, is looked for only where the plasmon lies under 5 eV.", "At 633 nm, depending on the polarisation, it reflects 41% across c and 43% along c, a contrast of 3 points by the unrounded values.", "Between 0.5 and 5 eV, a small sphere of it in water absorbs with its most prominent peak at 0.92 eV, where its cross-section for each volume is 5.9 μm² per μm³ and ε is −0.29 + 11i for the polarisation that absorbs most. By 5 eV that cross-section has risen further, to 40. The sphere's plasmon needs ε₁ near −3.5 and a small ε₂.", "From 4.39 eV to 5.23 eV, ε₁ is negative for one polarisation and positive for another, and that is the widest of several such stretches. But to count as hyperbolic it has to be larger in size than ε₂ in both, and no such range is 0.05 eV wide. Within that stretch it comes nearest at 4.76 eV, where ε is −0.86 + 12i across c and 1.8 + 11i along c."]}, "run_times": {"this_property": ["r²SCAN single point with independent-particle optics (11 atoms, 7×7×7 k-mesh, 173 bands, k·p interpolation between the k-points): 2.2 min on 4 vCPUs (AMD EPYC)."]}}